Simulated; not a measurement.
{"step": "Al(CH3CH(CH2)CH3)2(N(CH3)2)* → Al(CH3CH(CH2)CH3)2* + N(CH3)2*", "abbreviations": {"CH3CH(CH2)CH3": "isobutyl, C4H9"}, "face": "γ-TiAl(110)", "about": "Part of a network of reactions for the thermal atomic layer deposition of TiAl on itself. The slab was cut from the crystal at rev-vdW-DF2's lattice (a = 2.808, c = 4.064 Å), and is 8.4 Å thick, with its lowest 57% of atoms held and Al outermost. Its indices are those of the usual four-atom cell, whose a is √2 times that one. In rev-vdW-DF2 it had the lowest surface energy, by only 1 to 3%, of 8 endings of 5 low-index faces that aren't polar, each in its smallest cell, at chemical potentials midway between those of the film's equilibria with its two neighbouring solids. In rev-vdW-DF2's tests of this slab with Cl, CO and an adatom, a finer k-mesh than the energies' moved an energy of adsorption by up to 0.02 eV (1.3%), a wider cell (where the site was the same) by 0.02 eV (1.4%), and more held layers by 0.09 eV (6.0%), where the percentages are of those energies' mean size. The film is taken to be this form of the crystal, though it may grow in another, or be amorphous. The clean slab has no moment in rev-vdW-DF2, but r²SCAN+rVV10 has a magnetic state that is 5 meV an atom lower, which isn't used.", "method": "Plane-wave PAW DFT in our DFT code. rev-vdW-DF2 made the structures and vibrations, from starts that learned potentials proposed, and r²SCAN+rVV10, optB88-vdW and RPBE are single points on those structures. optB88-vdW is close kin to rev-vdW-DF2, so their agreement shows little, and RPBE has no dispersion, so it binds large fragments too weakly. A star marks what is adsorbed. Each fragment is alone in its cell on a clean face, where a film that grows is crowded and rough. Energies are electronic, with no zero-point energy unless they say so. The slab is Al64Ti48, with its lowest 64 atoms held, in a cell of 1.83 nm² by 27.5 Å, with a dipole correction. Its k-mesh is 2×2 shifted for structures and 2×2 shifted for energies, which are extrapolated from a Gaussian smearing of 0.2 eV. Each energy had a search for lower electronic states. rev-vdW-DF2's also tested for a magnet, and the other methods have spin only where it found one. Wavenumbers are with the slab held still, so by the reduced mass the stretch of a bond to one of its atoms is too low, by up to about half where that atom is much the lighter. Reactants and products are each at their lowest found, and apart, from runs that aren't among those timed here. Free molecules and solids were relaxed in rev-vdW-DF2 too, in cells and meshes of their own, and each method has one cutoff for them and the slab. Atoms count as bonded within 1.22 times the sum of their covalent radii plus 0.1 Å, and hollows of different stacking aren't told apart.", "search": "The learned potential PET-MAD began 18 scans and 40 guesses with the bonds half made, and refined the lowest, which it also tried at 24 other places. Another learned potential climbed from 32 copies of the lowest tops. DFT tried 4 of the lowest paths, and a lower one may exist. Moves between sites and conformers are taken to be faster than the step. One calculator jumped between all these structures, which is the likely cause of any warning on its trajectory's energy.", "known_errors": ["Against 15 barriers of small molecules on Ru, Rh, Ir and NiAl, derived from measurements (three are those of functionals that match molecular beams, one of them RPBE), the mean absolute error was 0.41 eV (46% of the mean size) in rev-vdW-DF2, 0.50 (55%) in r²SCAN+rVV10, 0.35 (39%) in optB88-vdW and 0.16 (18%) in RPBE. On average rev-vdW-DF2 put the 7 from the gas 0.56 eV (77%) too low, the 5 splittings on the surface 0.29 eV (31%) too low and the 3 recombinations 0.28 eV (22%) too high. In rev-vdW-DF2, 29 differences between them of over 0.2 eV (0.87 on average) were 58% off, and 86% had the right sign. So rev-vdW-DF2 missed our pass mark (0.2 eV and 25%, with differences under 50% off and 85% right in sign). RPBE met it. Trends between faces are barely tested. No measured case had a halogen, a precursor or a large ligand, or was on Mo or a silicide.", "In all 26 whole reactions that were checked against tabulated enthalpies (of metal halides, carbonyls and RuO₄), all four methods put the way from the gaseous precursor to the film too far uphill, by a mean 1.6 to 1.9 eV a molecule (47% to 57% of the mean size). Their spread doesn't show this error, and how it's shared among the steps is unknown.", "A random 162 steps were searched again on PET-MAD alone, about three times as hard and from another seed. In rev-vdW-DF2 its top was over 0.1 eV lower (about 14% of a typical barrier) in 24, and that much higher in 11. Only 10 of the lower ones were converged saddles that lead to the products, and those were at most 0.5 eV lower.", "As a test of the program alone, VASP made r²SCAN+rVV10 single points on the same structures for 1099 steps of smaller fragments without spin. Its barriers differed from our DFT code's by a mean 0.004 eV (0.6% of their mean size), and by at most 0.03."], "outcome": "The top is a saddle that was converged on DFT's forces, with a negative curvature along its mode. DFT relaxations from its two sides gave the structures before and after it. Those could stop at 0.05 eV/Å, so either may be a shelf and no true minimum.", "top_above_the_reactants_eV": {"rev-vdW-DF2": 0.63, "r²SCAN+rVV10": 0.64, "optB88-vdW": 0.68, "RPBE": 0.59, "range": "0.09 eV, 14% of their mean size (0.05 eV without RPBE)"}, "top_above_the_free_molecule_eV": {"rev-vdW-DF2": -1.24, "r²SCAN+rVV10": -1.35, "optB88-vdW": -1.28, "RPBE": 0.35, "range": "1.70 eV, 161% of their mean size (0.11 eV without RPBE)", "signs": "differ, but only by RPBE's"}, "reaction_energy_eV": {"rev-vdW-DF2": 0.02, "r²SCAN+rVV10": 0.02, "optB88-vdW": 0.1, "RPBE": -0.02, "range": "0.12 eV, of values near zero (0.08 eV without RPBE)", "signs": "too near zero to tell"}, "rates": {"about": "By transition-state theory, at kT/h over the highest in free energy of the top and the two sides, with no tunnelling, diffusion or count of equivalent paths. Where two fragments meet, a constant is per site, and is to be multiplied by both coverages. The adsorbate's atoms vibrate harmonically on a rigid slab, with imaginary modes and those under 50 cm⁻¹ raised to that, which understates the entropy of what is loosely bound.", "°C": [200, 300, 400], "forward": {"rev-vdW-DF2_zero_point_change_to_the_top_eV": -0.06, "rev-vdW-DF2_prefactor_over_the_top_at_300_°C_per_s": "1.4e+13", "log10_rate_constant_per_s": {"rev-vdW-DF2": [7.0, 8.2, 9.0], "r²SCAN+rVV10": [7.0, 8.1, 8.9], "optB88-vdW": [6.6, 7.8, 8.6], "RPBE": [7.5, 8.5, 9.2], "range": [0.9, 0.7, 0.6], "range_without_RPBE": [0.4, 0.4, 0.4]}}, "backward": {"rev-vdW-DF2_zero_point_change_to_the_top_eV": -0.02, "rev-vdW-DF2_prefactor_over_the_top_at_300_°C_per_s": "3.6e+12", "log10_rate_constant_per_s": {"rev-vdW-DF2": [6.2, 7.3, 8.1], "r²SCAN+rVV10": [6.1, 7.2, 8.0], "optB88-vdW": [6.6, 7.6, 8.4], "RPBE": [6.2, 7.3, 8.1], "range": [0.5, 0.4, 0.4], "range_without_RPBE": [0.5, 0.4, 0.4]}}, "from_the_gas": {"about": "Of an ideal gas that is trapped at every collision, and then either leaves or takes this step, on 15 sites a nm².", "collisions_per_site_and_s_at_10_Pa": [5900.0, 5400.0, 5000.0], "log10_chance_per_collision": {"rev-vdW-DF2": [0.0, 0.0, 0.0], "r²SCAN+rVV10": [0.0, 0.0, 0.0], "optB88-vdW": [0.0, 0.0, 0.0], "RPBE": [-10.5, -9.8, -9.2], "range": [10.5, 9.8, 9.2], "range_without_RPBE": [0.0, 0.0, 0.0]}}}, "in_rev-vdW-DF2": {"apart": {"Al(CH3CH(CH2)CH3)2(N(CH3)2)*": "Al to 1 Al and 1 Ti; N to 1 Al", "Al(CH3CH(CH2)CH3)2*": "Al to 3 Al and 1 Ti; C to 1 Al", "N(CH3)2*": "N to 2 Al"}, "along_the_path": {"before": {"eV_against_the_top_on_the_structures_mesh": -0.5, "parting_Al1–N32_Å": 2.01, "bonded": "Al to 2 Al; N to 1 Al"}, "top": {"eV_against_the_top_on_the_structures_mesh": 0.0, "parting_Al1–N32_Å": 3.2, "bonded": "Al to 3 Al and 1 Ti; C to 1 Al; N to 1 Al"}, "after": {"eV_against_the_top_on_the_structures_mesh": -0.52, "parting_Al1–N32_Å": 3.93, "bonded": "Al to 3 Al and 1 Ti; C to 1 Al; N to 2 Al"}}, "at_the_top": {"bonds_to_the_slab_Å": {"Al1–Al(s)": [2.55, 2.91, 2.96], "Al1–Ti(s)": [2.74], "C15–Al(s)": [2.3], "N32–Al(s)": [1.88]}, "own_bonds_Å": {"Al1–C2": 2.01, "C2–C5": 1.54, "C5–C7": 1.53, "C5–C11": 1.53, "Al1–C15": 2.18, "C15–C18": 1.54, "C18–C20": 1.53, "C18–C24": 1.53, "C28–N32": 1.45, "N32–C33": 1.45}, "bader_charge_e": -1.29, "bader_charges_e": {"Al1": 1.08, "C2": -0.65, "C5": 0.08, "C7": 0.02, "C11": 0.03, "C15": -0.83, "C18": 0.09, "C20": 0.02, "C24": -0.0, "C28": 0.33, "N32": -1.36, "C33": 0.33}, "work_function_eV": {"clean": 4.27, "with_it": 3.96}, "d_band_centre_of_the_bonded_atoms_when_clean_eV": 1.13, "largest_move_of_a_slab_atom_Å": 0.26, "wavenumbers_cm-1": "54i 36 44 49 62 70 79 85 96 118 123 135 151 167 184 208 217 227 244 246 247 261 267 291 302 304 358 365 375 395 420 486 501 566 607 655 800 804 892 904 915 930 933 939 944 989 992 1038 1044 1055 1066 1109 1137 1141 1141 1159 1169 1176 1194 1220 1288 1296 1300 1313 1338 1343 1359 1362 1369 1384 1385 1404 1410 1421 1427 1432 1434 1436 1436 1446 1446 1449 1455 1456 2739 2814 2827 2844 2867 2875 2883 2890 2913 2914 2918 2924 2924 2944 2961 2971 2974 2976 2979 2986 2989 2991 2996 2996", "structure_Å": "Al1 0.00 0.00 1.48; C2 0.38 1.18 3.07; H3 0.06 0.67 4.00; H4 -0.32 2.03 2.94; C5 1.80 1.74 3.24; H6 2.13 2.15 2.26; C7 2.81 0.67 3.65; H8 3.83 1.10 3.70; H9 2.83 -0.17 2.93; H10 2.57 0.26 4.64; C11 1.82 2.92 4.21; H12 1.50 2.60 5.22; H13 1.15 3.72 3.88; H14 2.84 3.34 4.31; C15 -0.40 -1.91 2.46; H16 -1.24 -1.36 2.92; H17 -0.92 -2.85 2.15; C18 0.59 -2.29 3.58; H19 1.01 -1.36 3.99; C20 -0.16 -3.00 4.71; H21 -0.59 -3.95 4.35; H22 0.52 -3.24 5.55; H23 -0.98 -2.38 5.10; C24 1.77 -3.15 3.11; H25 2.44 -3.41 3.94; H26 1.41 -4.10 2.67; H27 2.38 -2.62 2.35; C28 -3.79 -1.12 2.84; H29 -4.87 -0.90 3.01; H30 -3.72 -2.09 2.34; H31 -3.33 -1.22 3.85; N32 -3.15 -0.08 2.06; C33 -3.16 1.19 2.77; H34 -2.64 1.11 3.74; H35 -2.67 1.97 2.17; H36 -4.19 1.53 2.99; Ti(s) -0.35 0.42 -1.20; Al(s) -2.68 -0.31 0.26; Al(s) -0.39 -2.15 0.17; Al(s) 2.05 1.40 -0.03"}}, "notes": ["Whatever has over nine atoms other than H is in a wider cell than the rest. Each energy is taken against its own cell's clean slab.", "No barrier was sought between the gas and its adsorbed state."], "run_times": ["a search for a fragment's poses with the learned potential PET-MAD (148 atoms): 1,218 s on 16 vCPUs (AMD EPYC).", "a search for a step's saddles with the learned potential PET-MAD (148 atoms): 2,145 s on 16 vCPUs (AMD EPYC).", "rev-vdW-DF2 search for a saddle and its ends in our DFT code, with the learned potential PET-MAD choosing the steps, 2 runs (148 atoms): 1,412 to 2,206 s each on 16 vCPUs (AMD EPYC, Intel Xeon).", "rev-vdW-DF2 relaxation of a slab in our DFT code (112 atoms): 58 s on 16 vCPUs (AMD EPYC).", "rev-vdW-DF2 single point on a slab in our DFT code, with a search for lower electronic states, 3 runs (112 to 148 atoms): 32 to 1,116 s each on 16 vCPUs (AMD EPYC, Intel Xeon).", "r²SCAN+rVV10 single point on a slab in our DFT code, with a search for lower electronic states, 2 runs (112 to 148 atoms): 96 to 317 s each on 16 vCPUs (AMD EPYC, Intel Xeon).", "optB88-vdW single point on a slab in our DFT code, with a search for lower electronic states, 2 runs (112 to 148 atoms): 47 to 53 s each on 16 vCPUs (AMD EPYC).", "RPBE single point on a slab in our DFT code, with a search for lower electronic states, 2 runs (112 to 148 atoms): 35 to 157 s each on 16 vCPUs (AMD EPYC, Intel Xeon).", "searches for saddles and their ends with a learned potential, and not DFT (148 atoms): 16 s on one shared H100.", "rev-vdW-DF2 force constants of an adsorbate by finite differences in our DFT code, 6 runs (148 atoms): 824 to 1,696 s each on 16 vCPUs (AMD EPYC, Intel Xeon)."]}